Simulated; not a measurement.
{"material": "monolayer BiOBr on In(101)", "family": "contacts to monolayer semiconductors", "design": {"channel": "BiOBr", "contact": "In", "face": null}, "system": "monolayer BiOBr on In(101)", "channel": "BiOBr", "contact": "In", "contact_structure": "body-centred tetragonal", "contact_face": "(101)", "method": "One unstrained sheet on a slab of the contact, relaxed in r²SCAN+rVV10 by our DFT code, with 0.1 eV of Gaussian smearing, from a structure that the learned potential PET-MAD had chosen and relaxed. The Fermi level and the electrostatic potential are from r²SCAN+rVV10 single points in our DFT code. The work of separation is from r²SCAN+rVV10 single points on the whole and its two parts, in our DFT code. The free sheet's HSE06 band edges, from our DFT code, with spin–orbit shifts from HSE06 runs with and without the coupling in our DFT code, are placed by the electrostatic potential at the sheet's innermost atoms. The values are the cells' weighted mean. The sheet can shift the work function even of this contact's underside, so that is taken from a single point on each bare slab, with the contact's atoms left in place, in r²SCAN+rVV10 in our DFT code. The change in the vacuum level is counted from that bare underside too, so it includes any change that the sheet makes by moving the contact's top atoms. The check against measurements used spin–orbit shifts from r²SCAN+rVV10 in VASP, and wasn't repeated with the shifts that are used here.", "check_against_measurements": {"summary": "Against published spectra of 18 monolayers on clean conductors (such as those of Bruix et al.), hole barriers were 0.20 eV off (root mean square, and 0.64 at worst), and the change from one channel to another 0.13 eV off, while three monolayer transistors' electron barriers (Xing et al. and Liu et al.) were 0.16 to 0.63 eV under the calculated ones. The change from one contact to another is much less sure: in those spectra it was 0.23 eV off, no better than predicting no change (0.20), and in devices, mostly of thicker flakes that were calculated as one sheet, it was 0.34 eV off against 0.42, a gain that rests on one laboratory's series, with only 5 of 14 large calculated changes measured at half their size or more. One more measured contact gave no result, as its relaxation didn't settle. A later comparison, with one spectrum each of MoSSe, WSSe, PtTe₂, phosphorene, arsenene and PbI₂ (such as that of Sakano et al.), was worse: their hole barriers were 0.38 eV off (0.73 for phosphorene), and a change of channel 0.41 eV, against 0.73 for predicting none. Beyond those, only the dichalcogenides of Mo and W, PtSe₂, InSe and GaSe were compared. The other properties, the metallic compounds and most of the other contacts weren't.", "properties": {"electron barrier": {"bar": "missed, with an error of 0.23 eV in a change of contact in spectra, against 0.20 for predicting no change, though it met the bar in devices and, over all the spectra, for a change of channel", "least_change_taken_as_resolved": "0.45 eV"}, "hole barrier": {"bar": "missed, with an error of 0.23 eV in a change of contact in spectra, against 0.20 for predicting no change, though it met the bar in devices and, over all the spectra, for a change of channel", "least_change_taken_as_resolved": "0.45 eV"}}, "failed": {"a barrier's change between two contacts, against spectra": "an error in a change of 0.23 eV, against a bar of 0.40 and 0.20 for predicting no change, though it beat that against devices"}}, "limits": "This is an ideal, clean and static contact to an undoped sheet, unlike a metal that is evaporated straight onto one. The free sheet's edges are moved rigidly, which leaves out the contact's screening of the gap and the mixing of their states. Barriers read from transistors can be far lower. Only pure Fe, Co and Ni have spin, and no charge density wave is looked for, though a contact's free top layer can relax into one. A thin slab's work function and the change in its vacuum level swing with its thickness, and the sheet can settle differently on each slab. Here the two slabs' changes are 0.20 eV apart (5.0% of the work function).", "caution": "Some of these results are doubtful; see the notes after them.", "definitions": "The electron barrier is the sheet's conduction edge less the Fermi level, and the hole barrier the Fermi level less its valence edge. The spacing is between the two facing planes of atoms. The work of separation parts the two without letting either relax.", "free_sheet": {"structure": "matlockite type", "lattice_A": [3.898, 3.898], "ionisation_energy_eV": 7.879, "electron_affinity_eV": 4.886}, "values": {"electron_barrier_eV": -0.505, "hole_barrier_eV": 3.499, "work_function_of_slab_underside_eV": 3.912, "vacuum_level_change_on_adding_sheet_eV": 0.502, "rigid_work_of_separation_J_per_m2": 0.301, "spacing_between_outer_planes_A": 3.403}, "cells": [{"contact_thickness": "4 planes", "contact_strains": [0.0402, -0.0399], "area_A2": 75.99, "weight": 0.5, "values": {"electron_barrier_eV": -0.526, "hole_barrier_eV": 3.519, "work_function_of_slab_underside_eV": 3.789, "vacuum_level_change_on_adding_sheet_eV": 0.6, "rigid_work_of_separation_J_per_m2": 0.312, "spacing_between_outer_planes_A": 3.383}, "largest_force_eV_per_A": 0.012, "structure_from_learned_potential": {"cell_A": [[3.898, 7.797, 0.0], [-7.797, 3.898, 0.0], [0.0, 0.0, 31.056]], "symbols": ["Bi", "Br", "Bi", "O", "O", "Br", "Bi", "Br", "Bi", "O", "O", "Br", "Bi", "Br", "Bi", "O", "O", "Br", "Bi", "Br", "Bi", "O", "O", "Br", "Bi", "Br", "Bi", "O", "O", "Br", "In", "In", "In", "In", "In", "In", "In", "In", "In", "In", "In", "In", "In", "In", "In", "In", "In", "In", "In", "In", "In", "In", "In", "In", "In", "In", "In", "In", "In", "In", "In", "In"], "positions_A": [[-7.069, 11.04, 22.463], [-5.119, 12.988, 24.054], [-5.12, 12.99, 19.969], [-7.068, 12.989, 21.19], [-5.119, 11.041, 21.191], [-7.068, 11.045, 18.293], [-7.068, 14.938, 22.466], [-5.12, 16.886, 24.056], [-5.127, 16.892, 19.969], [-7.068, 16.889, 21.193], [-5.12, 14.94, 21.189], [-7.062, 14.947, 18.291], [-3.169, 7.144, 22.471], [-1.221, 9.09, 24.056], [-1.227, 9.092, 19.971], [-3.168, 9.092, 21.195], [-1.221, 7.144, 21.191], [-3.165, 7.142, 18.288], [-3.17, 11.045, 22.469], [-1.221, 12.988, 24.055], [-1.219, 12.991, 19.972], [-3.17, 12.991, 21.192], [-1.22, 11.042, 21.191], [-3.173, 11.039, 18.293], [-3.172, 14.943, 22.464], [-1.22, 16.886, 24.056], [-1.215, 16.887, 19.973], [-3.17, 16.89, 21.189], [-1.219, 14.94, 21.192], [-3.169, 14.937, 18.298], [0.938, 6.94, 15.129], [0.457, 3.578, 15.126], [-0.039, 0.225, 15.148], [-1.495, 9.342, 15.06], [-1.995, 5.921, 15.118], [-2.48, 2.526, 15.154], [-4.433, 8.523, 15.101], [-4.915, 5.028, 15.049], [0.403, 8.538, 12.352], [-0.085, 5.127, 12.352], [-0.572, 1.716, 12.352], [-5.932, 3.178, 12.352], [-2.521, 7.564, 12.352], [-3.008, 4.152, 12.352], [2.839, 6.102, 12.352], [-5.445, 6.589, 12.352], [-4.068, 2.457, 9.71], [-0.657, 6.843, 9.71], [-1.144, 3.432, 9.71], [-6.504, 4.894, 9.71], [-3.093, 9.28, 9.71], [-3.58, 5.868, 9.71], [2.267, 7.818, 9.71], [1.78, 4.406, 9.71], [-4.64, 4.173, 7.0], [-1.229, 8.559, 7.0], [-1.716, 5.148, 7.0], [0.721, 2.711, 7.0], [-3.665, 10.995, 7.0], [-4.152, 7.584, 7.0], [-2.203, 1.737, 7.0], [1.208, 6.122, 7.0]]}, "structure_after_dft": {"cell_A": [[3.898, 7.797, 0.0], [-7.797, 3.898, 0.0], [0.0, 0.0, 31.056]], "symbols": ["Bi", "Br", "Bi", "O", "O", "Br", "Bi", "Br", "Bi", "O", "O", "Br", "Bi", "Br", "Bi", "O", "O", "Br", "Bi", "Br", "Bi", "O", "O", "Br", "Bi", "Br", "Bi", "O", "O", "Br", "In", "In", "In", "In", "In", "In", "In", "In", "In", "In", "In", "In", "In", "In", "In", "In", "In", "In", "In", "In", "In", "In", "In", "In", "In", "In", "In", "In", "In", "In", "In", "In"], "positions_A": [[-7.068, 11.04, 22.486], [-5.119, 12.991, 24.07], [-5.119, 12.991, 19.994], [-7.068, 12.99, 21.229], [-5.118, 11.041, 21.229], [-7.066, 11.043, 18.372], [-7.068, 14.938, 22.488], [-5.119, 16.889, 24.07], [-5.122, 16.889, 19.993], [-7.068, 16.889, 21.23], [-5.119, 14.94, 21.229], [-7.066, 14.944, 18.369], [-3.169, 7.143, 22.489], [-1.22, 9.092, 24.07], [-1.222, 9.092, 19.992], [-3.169, 9.092, 21.23], [-1.221, 7.143, 21.228], [-3.169, 7.143, 18.367], [-3.169, 11.043, 22.488], [-1.22, 12.991, 24.07], [-1.218, 12.99, 19.992], [-3.169, 12.991, 21.229], [-1.22, 11.041, 21.228], [-3.169, 11.037, 18.369], [-3.169, 14.941, 22.487], [-1.22, 16.889, 24.07], [-1.217, 16.888, 19.993], [-3.17, 16.889, 21.228], [-1.22, 14.939, 21.229], [-3.169, 14.937, 18.371], [0.98, 6.82, 14.989], [0.493, 3.415, 14.985], [0.0, 0.014, 14.99], [-1.456, 9.234, 14.982], [-1.941, 5.826, 14.991], [-2.433, 2.427, 14.993], [-4.386, 8.294, 14.984], [-4.869, 4.861, 14.976], [0.403, 8.538, 12.296], [-0.085, 5.127, 12.296], [-0.572, 1.716, 12.296], [-5.932, 3.178, 12.296], [-2.521, 7.564, 12.296], [-3.008, 4.152, 12.296], [2.839, 6.102, 12.296], [-5.445, 6.589, 12.296], [-4.068, 2.457, 9.707], [-0.657, 6.843, 9.707], [-1.144, 3.432, 9.707], [-6.504, 4.894, 9.707], [-3.093, 9.28, 9.707], [-3.58, 5.868, 9.707], [2.267, 7.818, 9.707], [1.78, 4.406, 9.707], [-4.64, 4.173, 7.046], [-1.229, 8.559, 7.046], [-1.716, 5.148, 7.046], [0.721, 2.711, 7.046], [-3.665, 10.995, 7.046], [-4.152, 7.584, 7.046], [-2.203, 1.737, 7.046], [1.208, 6.122, 7.046]]}}, {"contact_thickness": "5 planes", "contact_strains": [0.0402, -0.0399], "area_A2": 75.99, "weight": 0.5, "values": {"electron_barrier_eV": -0.485, "hole_barrier_eV": 3.479, "work_function_of_slab_underside_eV": 4.036, "vacuum_level_change_on_adding_sheet_eV": 0.403, "rigid_work_of_separation_J_per_m2": 0.289, "spacing_between_outer_planes_A": 3.422}, "largest_force_eV_per_A": 0.002, "structure_from_learned_potential": {"cell_A": [[3.898, 7.797, 0.0], [-7.797, 3.898, 0.0], [0.0, 0.0, 33.806]], "symbols": ["Bi", "Br", "Bi", "O", "O", "Br", "Bi", "Br", "Bi", "O", "O", "Br", "Bi", "Br", "Bi", "O", "O", "Br", "Bi", "Br", "Bi", "O", "O", "Br", "Bi", "Br", "Bi", "O", "O", "Br", "In", "In", "In", "In", "In", "In", "In", "In", "In", "In", "In", "In", "In", "In", "In", "In", "In", "In", "In", "In", "In", "In", "In", "In", "In", "In", "In", "In", "In", "In", "In", "In", "In", "In", "In", "In", "In", "In", "In", "In"], "positions_A": [[-2.768, 10.586, 25.224], [-0.817, 12.535, 26.806], [-0.824, 12.534, 22.722], [-2.767, 12.535, 23.945], [-0.819, 10.587, 23.944], [-2.768, 10.58, 21.043], [-2.768, 14.488, 25.218], [-0.817, 16.433, 26.806], [-0.816, 16.434, 22.724], [-2.767, 16.435, 23.941], [-0.818, 14.484, 23.942], [-2.773, 14.477, 21.043], [1.128, 6.69, 25.215], [3.082, 8.637, 26.806], [3.085, 8.634, 22.723], [1.131, 8.637, 23.94], [3.081, 6.686, 23.944], [1.129, 6.683, 21.047], [1.132, 10.585, 25.215], [3.081, 12.535, 26.806], [3.078, 12.535, 22.718], [1.131, 12.534, 23.941], [3.081, 10.586, 23.94], [1.132, 10.589, 21.049], [1.13, 14.482, 25.218], [3.081, 16.434, 26.806], [3.073, 16.436, 22.722], [1.13, 16.434, 23.946], [3.08, 14.485, 23.941], [1.136, 14.488, 21.048], [0.948, 6.927, 17.853], [0.444, 3.579, 17.883], [-0.048, 0.199, 17.858], [-1.504, 9.286, 17.858], [-1.996, 5.9, 17.915], [-2.481, 2.511, 17.858], [-4.431, 8.414, 17.808], [-4.91, 4.929, 17.801], [0.403, 8.538, 15.092], [-0.085, 5.127, 15.092], [-0.572, 1.716, 15.092], [-5.932, 3.178, 15.092], [-2.521, 7.564, 15.092], [-3.008, 4.152, 15.092], [2.839, 6.102, 15.092], [-5.445, 6.589, 15.092], [-4.068, 2.457, 12.404], [-0.657, 6.843, 12.404], [-1.144, 3.432, 12.404], [-6.504, 4.894, 12.404], [-3.093, 9.28, 12.404], [-3.58, 5.868, 12.404], [2.267, 7.818, 12.404], [1.78, 4.406, 12.404], [-4.64, 4.173, 9.726], [-1.229, 8.559, 9.726], [-1.716, 5.148, 9.726], [0.721, 2.711, 9.726], [-3.665, 10.995, 9.726], [-4.152, 7.584, 9.726], [-2.203, 1.737, 9.726], [1.208, 6.122, 9.726], [-5.212, 5.889, 7.0], [-1.801, 10.275, 7.0], [-2.288, 6.864, 7.0], [0.149, 4.427, 7.0], [-0.339, 1.016, 7.0], [-4.724, 9.3, 7.0], [-2.775, 3.452, 7.0], [0.636, 7.838, 7.0]]}, "structure_after_dft": {"cell_A": [[3.898, 7.797, 0.0], [-7.797, 3.898, 0.0], [0.0, 0.0, 33.806]], "symbols": ["Bi", "Br", "Bi", "O", "O", "Br", "Bi", "Br", "Bi", "O", "O", "Br", "Bi", "Br", "Bi", "O", "O", "Br", "Bi", "Br", "Bi", "O", "O", "Br", "Bi", "Br", "Bi", "O", "O", "Br", "In", "In", "In", "In", "In", "In", "In", "In", "In", "In", "In", "In", "In", "In", "In", "In", "In", "In", "In", "In", "In", "In", "In", "In", "In", "In", "In", "In", "In", "In", "In", "In", "In", "In", "In", "In", "In", "In", "In", "In"], "positions_A": [[-2.768, 10.586, 25.296], [-0.818, 12.536, 26.878], [-0.82, 12.535, 22.798], [-2.767, 12.536, 24.038], [-0.819, 10.587, 24.037], [-2.767, 10.586, 21.178], [-2.767, 14.486, 25.295], [-0.818, 16.434, 26.878], [-0.816, 16.434, 22.798], [-2.767, 16.434, 24.037], [-0.818, 14.485, 24.037], [-2.769, 14.481, 21.178], [1.131, 6.689, 25.294], [3.081, 8.637, 26.878], [3.083, 8.637, 22.799], [1.131, 8.637, 24.037], [3.081, 6.687, 24.037], [1.131, 6.686, 21.18], [1.131, 10.585, 25.294], [3.08, 12.536, 26.878], [3.08, 12.535, 22.8], [1.131, 12.535, 24.037], [3.081, 10.586, 24.037], [1.133, 10.59, 21.18], [1.131, 14.483, 25.295], [3.08, 16.434, 26.878], [3.077, 16.434, 22.799], [1.131, 16.434, 24.038], [3.08, 14.485, 24.037], [1.134, 14.489, 21.179], [0.936, 6.928, 17.752], [0.445, 3.528, 17.751], [-0.042, 0.119, 17.755], [-1.499, 9.348, 17.761], [-1.986, 5.938, 17.76], [-2.474, 2.532, 17.754], [-4.427, 8.394, 17.759], [-4.912, 4.971, 17.762], [0.403, 8.538, 15.037], [-0.085, 5.127, 15.037], [-0.572, 1.716, 15.037], [-5.932, 3.178, 15.037], [-2.521, 7.564, 15.037], [-3.008, 4.152, 15.037], [2.839, 6.102, 15.037], [-5.445, 6.589, 15.037], [-4.068, 2.457, 12.34], [-0.657, 6.843, 12.34], [-1.144, 3.432, 12.34], [-6.504, 4.894, 12.34], [-3.093, 9.28, 12.34], [-3.58, 5.868, 12.34], [2.267, 7.818, 12.34], [1.78, 4.406, 12.34], [-4.64, 4.173, 9.644], [-1.229, 8.559, 9.644], [-1.716, 5.148, 9.644], [0.721, 2.711, 9.644], [-3.665, 10.995, 9.644], [-4.152, 7.584, 9.644], [-2.203, 1.737, 9.644], [1.208, 6.122, 9.644], [-5.212, 5.889, 6.945], [-1.801, 10.275, 6.945], [-2.288, 6.864, 6.945], [0.149, 4.427, 6.945], [-0.339, 1.016, 6.945], [-4.724, 9.3, 6.945], [-2.775, 3.452, 6.945], [0.636, 7.838, 6.945]]}}], "notes_on_the_results": {"notes": ["in the slab's own method the sheet's conduction edge lies at −0.33 eV from the Fermi level, so with 0.1 eV of smearing electrons enter that band and hold the Fermi level there; the electron barrier uses HSE06's edge with its spin–orbit shift, which lies at −0.18 eV from that one", "a negative electron barrier means that there is none, and its size is overstated, by up to 0.18 eV, since in the slab's own method, which has no spin–orbit coupling, that band begins to fill so much later"]}, "run_times": ["starting structure from the learned potential PET-MAD, 2 runs (62 to 70 atoms): 36 to 40 s each on 16 vCPUs (AMD EPYC).", "r²SCAN+rVV10 relaxation in our DFT code, 2 runs (62 to 70 atoms): 230 to 359 s each on 16 vCPUs (AMD EPYC).", "r²SCAN+rVV10 single point in our DFT code (62 atoms): 176 s on 16 vCPUs (AMD EPYC).", "r²SCAN+rVV10 single points on the whole and its two parts in our DFT code, 2 runs (62 to 70 atoms): 142 to 151 s each on 16 vCPUs (AMD EPYC, Intel Xeon).", "r²SCAN+rVV10 single point in our DFT code (70 atoms): 68 s on 60 vCPUs (AMD EPYC).", "single point in r²SCAN+rVV10, in our DFT code, 2 runs (32 to 40 atoms): 46 to 77 s each on 8 vCPUs (AMD EPYC).", "HSE06 run on the free sheet of BiOBr for its spin–orbit shifts, without the coupling, started from r²SCAN, in our DFT code (6 atoms): 557 s on 16 vCPUs (Intel Xeon).", "HSE06 run on the free sheet of BiOBr for its spin–orbit shifts, with the coupling, started from r²SCAN, in our DFT code (6 atoms): 3,389 s on 16 vCPUs (Intel Xeon)."]}